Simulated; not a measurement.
{"material": "amorphous SiO₂/largely crystalline HfO₂ with an oxide layer of 75% Y and 25% Eu", "family": "dipole layers between amorphous silica and largely crystalline hafnia", "design": {"dopant": "Y", "codopant": "Eu", "share": 25}, "added_cations_1e14_per_cm2": {"Eu": 1.81, "Y": 5.44}, "method": "Learned potentials made this structure. NEP89 quenched the two films, and PET-MAD relaxed them, and then, with every mass set to 25 u, melted the middle of the stack at 5000 K, held it at 3200 K for 4.5 ps, cooled it to 1400 K in 9 ps and then to 100 K, and relaxed it. r²SCAN in VASP at 420 eV (PAW, Γ point, dipole correction) then relaxed it for up to 12 steps, towards 0.12 eV/Å. Atoms tagged 0 stayed where the potentials put them, and those tagged 2 moved as one body. A threshold shift is the vacuum step of a blank, which is the same stack with a layer of HfO₂, less this stack's. The learned potential is poor for open 4f shells, so it melted Y in place of Eu, and only the DFT relaxation tells the two apart. There Eu is trivalent, with its 4f electrons held in the core, so their levels are left out of the gap. Our DFT code has no PAW file of Eu, Gd or Yb with 4f in the core, so VASP calculated these cells. The undoped ones are our DFT code's.", "check_against_measurements": "This method missed its check: for six elements, differences between mean shifts were 0.32 V off, where 0.25 was allowed and predicting no change gives 0.44. That supports a large change's direction, and not its size. The other quantities are unchecked. No measured shift was compared for Eu. Measured with Y alone, in other stacks: −0.14 V for 0.1 nm of its oxide, and −0.22 V for 0.7 nm (Zheng et al., IEEE Transactions on Electron Devices, 2022).", "limits": "There is no silicon channel, gate metal or fixed charge, and the layer was put at the interface by hand. The potentials have no explicit long-range electrostatics. PET-MAD's energies favour large dipoles more than r²SCAN's do, so it probably exaggerates differences between layers. The slab's free faces can set its gap. The melt's height is fixed by an assumed volume for each oxide, which the added thickness mostly repeats.", "note": "This is one small glass. Its step scatters from glass to glass by 0.6 to 1.2 V, depending on the layer, so only the mean of many is a prediction. A state's shares are of its weight inside VASP's PAW spheres, and another division would give other shares.", "zero_of_the_shifts": "The blank only adds HfO₂ to HfO₂, which should shift nothing, yet its vacuum step lies 0.26 ± 0.05 V from that of the stack with no layer, for an unknown cause. So the zero of these shifts is unsure by about that much, and those from the blank were mostly more negative than the measured ones.", "threshold_shift_of_all_cells_V": {"mean": -0.601, "standard_error": 0.073, "cells": 128, "mean_from_the_stack_with_no_layer": -0.336}, "r2SCAN": {"vacuum_step_hafnia_less_silica_eV": -0.542, "slab_gap_eV": 4.05, "highest_filled_state_shares": {"O": 0.91, "Si": 0.0, "Hf": 0.08, "Y": 0.01, "Eu": 0.0}, "lowest_empty_state_shares": {"O": 0.3, "Si": 0.09, "Hf": 0.05, "Y": 0.28, "Eu": 0.28}, "threshold_shift_V": -1.315, "largest_force_left_eV_per_angstrom": 0.075, "dopants": {"Eu": {"effective_coordination_number": 4.21, "oxygen_bond_angstrom": 2.235, "share_of_its_oxygens_on_Si": 0.5, "share_of_its_oxygens_on_Hf": 0.3}, "Y": {"effective_coordination_number": 4.56, "oxygen_bond_angstrom": 2.218, "share_of_its_oxygens_on_Si": 0.4, "share_of_its_oxygens_on_Hf": 0.45}}, "Si_O_Si_bridges": 42, "oxygens_on_one_Si": 12, "O_O_bonds": 0}, "structure_from_the_learned_potentials": {"cell_angstrom": [10.5, 10.5, 29.0], "elements": "O O Si O Si O O O O O Si Si O O O O O O O Si O O Si O O O O O Si O O O O Si O Si O Si O O Si O O O Si O O O Si O Si Si Si Si Si O O O O O O O O O Si Si Si Si O Si O Si Hf O O O Hf Hf O O O O O O Hf Hf O O O O O O O O O O O O O O O Hf Hf O O Hf Hf O O Hf Hf O O O Hf O O Hf Hf Hf O Hf O O O O O Hf O O Hf Hf O Hf O O O O Hf Hf O O Hf Hf O O Y O O Y Y Y O Eu O O Y Eu Y O O O O O", "tags": "00010011011110000011101100110101000001010110010010111111110011111000000011221221212122212111122122222211211112222122112211212112221121111212111211111111111111111111", "positions_angstrom": [[3.497, 2.172, 6.114], [4.709, 10.22, 8.441], [0.591, 2.062, 8.476], [7.515, 2.584, 9.266], [2.102, 1.363, 6.124], [1.678, 7.81, 5.016], [0.844, 2.037, 10.044], [2.921, 3.608, 10.714], [9.574, 1.588, 8.132], [8.692, 0.303, 10.225], [6.87, 4.016, 9.61], [9.261, 5.228, 11.359], [5.568, 3.812, 10.533], [1.025, 2.388, 5.459], [9.637, 4.157, 6.207], [4.038, 8.484, 5.668], [7.383, 0.137, 8.083], [5.687, 0.768, 6.274], [4.788, 8.185, 10.654], [4.216, 4.493, 11.124], [10.084, 6.221, 10.284], [10.448, 8.305, 8.749], [4.63, 1.004, 9.477], [7.934, 4.817, 10.544], [1.365, 6.654, 7.397], [8.922, 6.267, 7.828], [8.21, 8.098, 9.895], [2.311, 7.782, 9.702], [2.509, 8.99, 5.774], [9.309, 8.445, 14.701], [2.26, 10.498, 5.249], [3.259, 1.108, 10.361], [4.19, 7.248, 8.045], [8.236, 1.189, 8.951], [9.948, 6.637, 5.482], [6.011, 10.142, 7.415], [7.526, 5.428, 5.787], [3.9, 7.287, 9.647], [5.747, 3.474, 6.189], [4.774, 9.876, 12.596], [4.978, 2.168, 6.729], [9.032, 6.202, 12.624], [10.38, 3.291, 14.402], [4.911, 2.234, 8.372], [9.001, 5.64, 6.336], [5.443, 7.408, 13.287], [5.216, 6.1, 6.149], [1.629, 1.094, 7.673], [0.04, 2.768, 12.85], [0.963, 3.523, 7.836], [4.498, 8.285, 12.298], [9.331, 7.181, 9.13], [6.096, 0.188, 12.093], [2.178, 2.212, 10.932], [8.193, 6.262, 19.135], [3.959, 5.813, 10.237], [4.312, 4.648, 12.709], [1.578, 2.19, 12.459], [6.573, 4.87, 8.242], [2.074, 9.091, 7.327], [7.316, 9.527, 12.016], [5.804, 0.8, 10.597], [10.254, 4.032, 11.796], [6.361, 1.315, 13.209], [8.61, 9.362, 10.944], [6.244, 4.941, 6.635], [4.938, 7.596, 6.677], [1.471, 7.997, 8.322], [6.199, 8.6, 6.949], [1.042, 6.544, 5.798], [1.518, 5.007, 5.514], [0.704, 3.779, 6.234], [9.82, 9.17, 19.909], [6.322, 0.523, 18.426], [6.342, 6.546, 22.168], [9.842, 4.023, 21.979], [4.374, 1.246, 18.149], [8.092, 5.431, 22.461], [8.088, 9.31, 23.914], [1.039, 10.443, 20.305], [6.342, 4.022, 21.977], [8.061, 10.322, 20.311], [2.842, 6.546, 22.17], [0.974, 1.016, 16.518], [4.591, 5.432, 22.46], [1.09, 0.183, 22.446], [8.095, 6.871, 23.981], [5.851, 8.273, 18.141], [9.841, 1.303, 22.16], [1.106, 2.681, 20.117], [9.759, 10.475, 18.36], [8.264, 7.812, 19.522], [4.765, 5.197, 20.245], [4.589, 9.311, 23.918], [4.592, 6.87, 23.984], [1.077, 5.197, 20.182], [6.339, 9.274, 21.965], [4.59, 4.057, 23.93], [9.842, 6.549, 22.159], [4.59, 1.615, 23.975], [9.842, 9.277, 21.963], [6.342, 8.021, 23.551], [4.631, 6.724, 18.572], [4.534, 10.459, 20.258], [2.842, 9.272, 21.964], [6.39, 3.87, 19.76], [9.934, 3.835, 19.824], [7.914, 6.056, 15.435], [2.604, 2.596, 18.104], [1.09, 5.431, 22.459], [9.842, 8.019, 23.546], [1.092, 4.057, 23.931], [1.091, 1.615, 23.977], [4.554, 1.542, 16.25], [2.842, 8.02, 23.552], [2.841, 1.298, 22.159], [2.992, 5.302, 18.437], [6.618, 4.915, 16.39], [9.842, 2.765, 23.559], [6.341, 2.764, 23.557], [8.106, 2.707, 19.977], [1.075, 1.228, 18.596], [8.09, 4.057, 23.933], [8.077, 5.236, 20.411], [2.84, 4.022, 21.976], [6.767, 5.752, 18.44], [0.935, 5.213, 16.763], [4.59, 0.182, 22.445], [1.087, 6.87, 23.981], [6.341, 1.298, 22.163], [8.108, 1.494, 18.218], [2.878, 3.868, 19.775], [8.091, 1.615, 23.979], [2.82, 9.047, 19.826], [0.214, 7.86, 17.109], [4.512, 7.913, 20.221], [0.942, 7.938, 19.863], [1.09, 9.31, 23.917], [1.239, 6.477, 18.352], [8.091, 0.185, 22.445], [8.42, 0.971, 16.244], [4.714, 2.737, 19.561], [6.195, 9.35, 19.748], [2.841, 2.764, 23.555], [9.382, 1.675, 12.742], [9.901, 8.92, 11.758], [10.09, 9.854, 16.227], [9.532, 5.614, 18.499], [6.523, 3.557, 14.928], [3.495, 5.918, 14.346], [10.18, 6.443, 15.492], [0.866, 7.42, 12.18], [2.903, 7.752, 18.194], [7.667, 7.526, 13.696], [9.97, 2.649, 18.156], [1.313, 6.413, 14.022], [8.144, 2.096, 14.441], [4.679, 2.542, 14.413], [1.419, 3.208, 16.102], [6.914, 3.271, 17.767], [3.092, 3.87, 14.964], [2.99, 7.808, 12.575], [4.924, 5.877, 16.338], [2.786, 0.0, 18.386]]}, "structure_after_r2SCAN": {"cell_angstrom": [10.5, 10.5, 29.0], "elements": "O O Si O Si O O O O O Si Si O O O O O O O Si O O Si O O O O O Si O O O O Si O Si O Si O O Si O O O Si O O O Si O Si Si Si Si Si O O O O O O O O O Si Si Si Si O Si O Si Hf O O O Hf Hf O O O O O O Hf Hf O O O O O O O O O O O O O O O Hf Hf O O Hf Hf O O Hf Hf O O O Hf O O Hf Hf Hf O Hf O O O O O Hf O O Hf Hf O Hf O O O O Hf Hf O O Hf Hf O O Y O O Y Y Y O Eu O O Y Eu Y O O O O O", "tags": "00010011011110000011101100110101000001010110010010111111110011111000000011221221212122212111122122222211211112222122112211212112221121111212111211111111111111111111", "positions_angstrom": [[3.497, 2.172, 6.114], [4.709, 10.22, 8.441], [0.591, 2.062, 8.476], [7.51, 2.582, 9.241], [2.102, 1.363, 6.124], [1.678, 7.81, 5.016], [0.867, 1.997, 10.034], [2.93, 3.605, 10.631], [9.574, 1.588, 8.132], [8.692, 0.318, 10.218], [6.871, 4.008, 9.596], [9.29, 5.208, 11.294], [5.567, 3.81, 10.512], [1.025, 2.388, 5.459], [9.637, 4.157, 6.207], [4.038, 8.484, 5.668], [7.383, 0.137, 8.083], [5.687, 0.768, 6.274], [4.771, 8.219, 10.636], [4.207, 4.512, 11.056], [10.095, 6.217, 10.228], [10.448, 8.305, 8.749], [4.642, 1.003, 9.464], [7.95, 4.806, 10.499], [1.365, 6.654, 7.397], [8.922, 6.267, 7.828], [8.187, 8.099, 9.838], [2.304, 7.787, 9.697], [2.509, 8.99, 5.774], [9.348, 8.436, 14.494], [2.26, 10.498, 5.249], [3.294, 1.102, 10.377], [4.19, 7.248, 8.045], [8.236, 1.189, 8.951], [9.948, 6.637, 5.482], [6.011, 10.142, 7.415], [7.526, 5.428, 5.787], [3.894, 7.312, 9.637], [5.747, 3.474, 6.189], [4.787, 9.95, 12.553], [4.978, 2.168, 6.729], [9.039, 6.162, 12.555], [10.34, 3.408, 14.254], [4.911, 2.234, 8.372], [9.001, 5.64, 6.336], [5.334, 7.437, 13.242], [5.216, 6.1, 6.149], [1.629, 1.094, 7.673], [0.061, 2.779, 12.759], [0.963, 3.523, 7.836], [4.439, 8.369, 12.274], [9.329, 7.187, 9.109], [6.139, 0.182, 12.016], [2.202, 2.211, 10.904], [8.248, 6.336, 18.731], [3.957, 5.826, 10.178], [4.278, 4.707, 12.625], [1.627, 2.216, 12.436], [6.573, 4.87, 8.242], [2.074, 9.091, 7.327], [7.292, 9.482, 11.921], [5.849, 0.8, 10.531], [10.28, 3.989, 11.652], [6.479, 1.328, 13.064], [8.6, 9.357, 10.88], [6.244, 4.941, 6.635], [4.938, 7.596, 6.677], [1.471, 7.997, 8.322], [6.199, 8.6, 6.949], [1.042, 6.544, 5.798], [1.518, 5.007, 5.514], [0.704, 3.779, 6.234], [9.929, 9.194, 19.516], [6.381, 0.592, 18.087], [6.419, 6.637, 21.753], [9.919, 4.114, 21.563], [4.441, 1.324, 17.857], [8.169, 5.521, 22.045], [8.165, 9.4, 23.499], [1.12, 10.514, 19.922], [6.419, 4.112, 21.561], [8.159, 10.44, 19.86], [2.919, 6.636, 21.755], [1.046, 1.075, 16.187], [4.668, 5.522, 22.045], [1.167, 0.274, 22.031], [8.172, 6.962, 23.565], [5.949, 8.339, 17.751], [9.918, 1.393, 21.745], [1.166, 2.768, 19.754], [9.876, 10.553, 18.033], [8.337, 7.884, 19.15], [4.869, 5.295, 19.876], [4.666, 9.401, 23.503], [4.669, 6.961, 23.568], [1.111, 5.283, 19.796], [6.416, 9.365, 21.55], [4.667, 4.148, 23.514], [9.919, 6.639, 21.743], [4.667, 1.706, 23.56], [9.919, 9.368, 21.548], [6.42, 8.111, 23.136], [4.71, 6.799, 18.221], [4.604, 10.55, 19.853], [2.919, 9.362, 21.549], [6.458, 3.953, 19.416], [9.999, 3.918, 19.436], [7.915, 6.048, 15.283], [2.687, 2.661, 17.783], [1.168, 5.522, 22.044], [9.919, 8.109, 23.13], [1.169, 4.148, 23.516], [1.168, 1.705, 23.562], [4.629, 1.58, 15.966], [2.919, 8.111, 23.136], [2.918, 1.388, 21.744], [3.08, 5.401, 18.155], [6.589, 4.892, 16.128], [9.919, 2.855, 23.143], [6.418, 2.854, 23.142], [8.193, 2.792, 19.634], [1.156, 1.291, 18.258], [8.167, 4.147, 23.518], [8.18, 5.313, 20.009], [2.917, 4.112, 21.56], [6.801, 5.822, 18.104], [1.098, 5.34, 16.488], [4.667, 0.272, 22.029], [1.164, 6.96, 23.565], [6.418, 1.389, 21.747], [8.204, 1.46, 18.017], [2.952, 3.932, 19.421], [8.168, 1.706, 23.564], [2.913, 9.14, 19.45], [0.233, 7.971, 16.912], [4.612, 8.025, 19.836], [1.062, 8.02, 19.566], [1.167, 9.4, 23.502], [1.353, 6.579, 18.065], [8.168, 0.275, 22.03], [8.457, 0.963, 16.02], [4.779, 2.837, 19.234], [6.274, 9.414, 19.346], [2.918, 2.854, 23.139], [9.469, 1.621, 12.687], [9.9, 8.934, 11.662], [10.154, 9.921, 15.9], [9.566, 5.69, 18.049], [6.49, 3.625, 14.62], [3.431, 5.961, 14.298], [10.143, 6.47, 15.36], [0.858, 7.462, 12.106], [2.984, 7.84, 17.834], [7.607, 7.52, 13.588], [10.049, 2.716, 17.794], [1.278, 6.42, 13.881], [8.139, 2.159, 14.305], [4.625, 2.547, 14.087], [1.401, 3.28, 15.883], [6.963, 3.315, 17.46], [3.082, 3.906, 14.792], [2.909, 7.995, 12.517], [4.929, 5.924, 16.125], [2.852, 0.078, 18.018]]}, "run_times": ["melt and quench of 2 cells with the learned potential PET-MAD, 64 runs (164 atoms): 2,312 to 5,777 s each on 4 vCPUs (AMD EPYC, Intel Xeon).", "r²SCAN relaxation in VASP, 128 runs (164 atoms): 1,114 to 4,416 s each on 16 vCPUs (AMD EPYC, Intel Xeon).", "HSE06 single point in VASP, 4 runs (164 atoms): 1,417 to 2,151 s each on 16 vCPUs (AMD EPYC)."]}